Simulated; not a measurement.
{"formula": "TiTa5Nb2", "space_group": "I4/mmm", "property": "orbital make-up of the electronic states", "method": {"name": "r²SCAN, with Löwdin's projections of the states", "program": "our DFT code", "known_error": "In our tests on 61 crystals, our DFT code and VASP agreed within 0.05 eV on a centre and 1 point on a share nine times in ten, but another choice of orbitals often changes a share by 10 to 60% of itself, and typically moves a centre by 0.1 eV, or by 0.3 for an early metal's d and 0.7 for a metal's p."}, "notes": ["Our DFT code projects the states on free atoms' orbitals, made orthogonal by Löwdin's method, and our own script averages over energy, so counts and shares are approximate.", "A shell's centre is the mean energy of the middle 80% of its filled states, over all its element's atoms, and its marks are the means around their 10% and 90% points. Its count includes its share of the bonds, so a formally empty shell has one too.", "Energies are from the Fermi level, and states are counted down to −17 eV. A shell may have gaps between its marks, so its centre is a mean and needn't be a level. Weight in a distant band can pull a mark far out, and the centre too.", "Densities of states are of both spins, and are converged to about 5%, except beside narrow peaks and in dips. Those at the Fermi level are averaged over about 0.1 eV, so beside a steep edge they take in its tail.", "The rest of the states lies in shells that aren't named, such as most elements' outer s, or in no orbital, as between the atoms. Most metals' empty p shells aren't projected on, so their neighbours' counts and shares take in part of that weight.", "These states are calculated without spin–orbit coupling, which would split Ta 5d."], "values": {"filled_shells": {"Ti 3d": {"electrons_per_atom": 2.8, "centre_eV": -1.28, "lower_mark_eV": -3.2, "upper_mark_eV": -0.2}, "Ta 5d": {"electrons_per_atom": 4.0, "centre_eV": -1.66, "lower_mark_eV": -3.5, "upper_mark_eV": -0.3}, "Nb 4d": {"electrons_per_atom": 4.4, "centre_eV": -1.71, "lower_mark_eV": -3.6, "upper_mark_eV": -0.3}}, "states_at_the_fermi_level_per_eV_per_atom": 1.38, "mean_states_per_eV_per_atom_in_ranges_from_the_fermi_level": {"−1.5 to 0 eV": 1.55, "−0.3 to 0 eV": 1.61, "0 to 0.3 eV": 1.26, "0 to 1.5 eV": 0.69}, "shares_at_the_fermi_level_percent": {"Ta 5d": 50, "Nb 4d": 18, "Ti 3d": 17, "the rest": 15}, "states_at_the_fermi_level_per_eV_per_atom_of_its_element": {"Ti 3d": 1.86, "Ta 5d": 1.1, "Nb 4d": 0.98}}, "structure": {"cell": {"a": 6.595, "c": 6.584}, "sites": [["Ti", "2a", 0, 0, 0], ["Ta", "2b", 0, 0, 0.5], ["Ta", "8f", 0.25, 0.25, 0.25], ["Nb", "4c", 0, 0.5, 0]], "relaxed_in": "r²SCAN", "starting_structure": "a calculated one from the Alexandria database"}, "ground_state": {"method": "r²SCAN", "program": "our DFT code", "energy_above_hull_meV_per_atom": 31, "magnetic_order": "none"}, "notes_on_the_results": {"notes": ["Within 1.5 eV of the Fermi level the density of states, per eV and atom and averaged over about 0.1 eV, is highest (1.87) at the lower end of that range. Within 1.5 eV of the Fermi level it is lowest (0.29) at +1.10 eV."]}, "run_times": {"this_property": ["Our DFT code, r²SCAN single point with density of states (8 atoms, 8×8×8 k-mesh, 14×14×14 k-mesh for the density of states): 14 s on 16 vCPUs (AMD EPYC)."]}}